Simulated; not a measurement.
{"formula": "Cs3Bi2Br9", "space_group": "P-3m1", "property": "the gap, split-off energies, and Rashba and valley splittings of an insulator", "method": {"name": "a study of the band edges with spin–orbit coupling, starting from the crystal as relaxed in r²SCAN+rVV10", "program": "dft", "settings": {"functional": "r2SCAN"}, "run_in": "r²SCAN with spin–orbit coupling", "as_run": ["The DFT code calculated the crystal again in r²SCAN with spin–orbit coupling, self-consistently and with no atom moved."], "in_general": "The DFT code finds the band edges self-consistently with spin–orbit coupling, on the ground state's structure. A Rashba or other linear coefficient is half the slope at which the spins' branches part, from where time reversal joins them. In r²SCAN, split-off energies lie typically 5% under the measurements in Carrier and Wei (arXiv:cond-mat/0403409). One giant Rashba splitting matches Sakano's photoemission (arXiv:1205.3005). The gaps are too narrow. The DFT code gives the levels and spins. Our own scripts take their differences and slopes, and take the crystal field out of a split-off energy by Hopfield's model."}, "notes": ["The DFT code calculated the crystal again in r²SCAN with spin–orbit coupling, self-consistently and with no atom moved.", "The crystal has an inversion, which with time reversal keeps every level twofold, so no band's spins are split."], "values": {"band_gap_with_spin–orbit_coupling_in_r²SCAN_in_eV": 1.92, "split-off_energy_of_the_valence_edge_in_r²SCAN_in_eV": null, "spin_splitting_at_the_valence_edge_in_r²SCAN_in_meV": 0, "linear_coefficient_of_the_valence_edge's_spin_splitting_in_r²SCAN_in_eV_Å": 0, "share_of_Rashba's_pattern_in_the_valence_edge's_spins_in_r²SCAN_in_%": 0, "share_of_the_valence_edge's_spins_on_one_axis_in_r²SCAN_in_%": null, "overall_share_of_the_valence_edge's_spins_on_one_axis_in_r²SCAN_in_%": null, "split-off_energy_of_the_conduction_edge_in_r²SCAN_in_eV": null, "spin_splitting_at_the_conduction_edge_in_r²SCAN_in_meV": 0, "linear_coefficient_of_the_conduction_edge's_spin_splitting_in_r²SCAN_in_eV_Å": 0, "share_of_Rashba's_pattern_in_the_conduction_edge's_spins_in_r²SCAN_in_%": 0, "share_of_the_conduction_edge's_spins_on_one_axis_in_r²SCAN_in_%": null, "overall_share_of_the_conduction_edge's_spins_on_one_axis_in_r²SCAN_in_%": null, "valley_splitting_of_the_valence_edge_in_r²SCAN_in_meV": 0}, "structure": {"cell": {"a": 7.896, "c": 9.798}, "sites": [["Cs", "1a", 0, 0, 0], ["Cs", "2d", "1/3", "2/3", 0.336], ["Bi", "2d", "1/3", "2/3", 0.8068], ["Br", "3e", 0.5, 0, 0], ["Br", "6i", 0.1638, 0.8362, 0.6593]], "relaxed_in": "r²SCAN+rVV10", "starting_structure": "a measured one from the Crystallography Open Database"}, "notes_on_the_results": {"notes": ["Band gap with the coupling: 1.92 eV, indirect, from a point near k = (0.12, 0.08, 0) to A, against 2.78 eV without it. Here k is in the reciprocal axes of the conventional cell.", "Without the coupling, neither edge is a threefold level that lies clear of the other bands, so no split-off energy is given."]}, "run_times": {"this_calculation": ["r²SCAN single point, 2 runs (14 atoms): 8 s (18 k-points) and 23 s (100 k-points) on 4 vCPUs (AMD EPYC).", "r²SCAN single point with band energies (14 atoms, 18 k-points, bands at 45 k-points): 11 s on 16 vCPUs (AMD EPYC).", "r²SCAN single point with band energies (14 atoms, 18 k-points, bands at 15 k-points): 18 s on 4 vCPUs (AMD EPYC).", "r²SCAN+SOC single point with band energies (14 atoms, 18 k-points, with a search for the band edges over many further k-points): 12 s on 16 vCPUs (AMD EPYC).", "Together these used 9.4 vCPU-minutes."]}}